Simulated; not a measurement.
{"formula": "ZrCoPdIn", "space_group": "F-43m", "property": "relaxed structure and formation energy", "method": {"name": "r²SCAN", "program": "dft", "known_error": "On magnetic metals in our tests, it missed measured formation enthalpies by 0.08 eV per atom and volumes by 2% on average. Its competing phases and elements may have used any of our builds. Put on one zero, their energies agreed within 0.13 meV per atom in nine of ten, but about one magnetic run in fifty ended in another state."}, "notes": ["A learned potential took the relaxation's first steps, and DFT finished it. No distortion of lower symmetry was looked for, except any that an order of spins or orbitals brings, so the crystal may be unstable against one.", "The hull is built from a list of measured and predicted phases of these elements, in the same method. Most of those were relaxed by a learned potential and then loosely by DFT, which in a few left the potential's cell as it was.", "In our tests the cohesive energies of 22 transition metals missed by 0.4 eV per atom on average, and a compound carries its elements' errors in proportion.", "The states at the Fermi level are averaged over about 0.1 eV.", "Our list of phases has no other structure of this formula, so none was compared.", "r²SCAN puts the magnetic metals Cr, Fe and Co too low in energy beside many of their compounds, so one that has been made can seem unstable, most of all where that element is among its competing phases. In our tests, the formation energies of CoSb, Co₂P, Zr₂Co, HfCo₂, FeGe, FeSi and Cr₃Si lay about 0.1 to 0.2 eV per atom above measured ones, but those of Pt's alloys with Cr or Fe (CrPt₃, FePt, FePt₃ and Fe₃Pt) lay about as far below.", "r²SCAN can give a metal moments that are too large, or that the real one lacks, and can choose the wrong order."], "caution": "Some of these results are doubtful; see the notes after them.", "structure": {"cell": {"a": 6.471}, "sites": [["Zr", "4a", 0, 0, 0], ["Co", "4c", 0.25, 0.25, 0.25], ["Pd", "4d", 0.75, 0.75, 0.75], ["In", "4b", 0.5, 0.5, 0.5]], "relaxed_in": "r²SCAN", "before_relaxation": {"source": "a calculated one from the Open Quantum Materials Database", "space_group": "F-43m", "cell": {"a": 6.484}, "sites": [["Zr", "4a", 0, 0, 0], ["Co", "4c", 0.25, 0.25, 0.25], ["Pd", "4d", 0.75, 0.75, 0.75], ["In", "4b", 0.5, 0.5, 0.5]]}}, "values": {"formation_energy_eV_per_atom": -0.523, "energy_above_hull_meV_per_atom": 5, "cohesive_energy_eV_per_atom": 4.75, "band_gap_eV": 0.0, "states_at_fermi_level_per_eV_per_atom": 0.34, "unenhanced_sommerfeld_coefficient_mJ_per_K2_per_mol_of_atoms": 0.81, "density_g_per_cm3": 9.1, "volume_Å3_per_atom": 16.94, "magnetic_order": "antiferromagnetic", "kind_of_order_is_decided_in_this_method": true, "net_moment_μB_per_formula_unit": 0.0, "dimensions_of_bonding": 3, "is_polar": false, "nearest_neighbours_Å": {"Co–In": 2.8, "Pd–In": 2.8, "Zr–Co": 2.8}, "neighbours": {"Zr": "4 Co at 2.80 Å, 4 Pd at 2.80 Å and 6 In at 3.24 Å", "Co": "4 Zr at 2.80 Å, 4 In at 2.80 Å and 6 Pd at 3.24 Å", "Pd": "4 In at 2.80 Å, 4 Zr at 2.80 Å and 6 Co at 3.24 Å", "In": "4 Co at 2.80 Å, 4 Pd at 2.80 Å and 6 Zr at 3.24 Å"}, "lowest_mixture_of_other_formulas": [{"formula": "Co2ZrIn", "space_group": "Fm-3m", "share_of_atoms": 0.5, "formation_energy_eV_per_atom": -0.304, "structure_is_from": "the Materials Project"}, {"formula": "Pd2ZrIn", "space_group": "Fm-3m", "share_of_atoms": 0.5, "formation_energy_eV_per_atom": -0.752, "structure_is_from": "the Materials Project"}], "energy_above_that_mixture_meV_per_atom": 5}, "notes_on_the_results": {"notes": ["The formation energy is relative to ω-Zr (lower in r²SCAN than its usual form), ferromagnetic fcc Co (lower in r²SCAN than its usual form), fcc Pd (ferromagnetic in r²SCAN, unlike the real metal; the moments lower that metal by about 10 meV per Pd atom) and tetragonal In.", "In its magnetic order, a distortion strains the crystal by up to 0.2%, which is averaged out in the structure that is given."]}, "run_times": {"relaxation_and_ground_state": ["The learned potential PET-OMat, first guess at the structure, which DFT may not use (4 atoms): 7 s on 4 vCPUs (Intel Xeon).", "r²SCAN single point, 7 runs: from 5 s (4 atoms, 8×8×8 k-mesh, light settings) to 26 s (16 atoms, 128 k-points, spin-polarised, light settings) on 4 vCPUs (AMD EPYC), summing to 86 s.", "r²SCAN single point (8 atoms, 1,728 k-points, spin-polarised): 32 s on 16 vCPUs (AMD EPYC).", "r²SCAN relaxation (4 atoms, 8×8×8 k-mesh, spin-polarised, 4 steps): 9 s on 4 vCPUs (AMD EPYC).", "r²SCAN relaxation, 3 runs (spin-polarised, 4 steps): from 14 s (4 atoms, 3,456 k-points) to 45 s (8 atoms, 1,728 k-points) on 16 vCPUs (AMD EPYC), summing to 74 s.", "r²SCAN single point with band energies (8 atoms, 1,728 k-points, bands at 157 k-points, spin-polarised): 46 s on 16 vCPUs (AMD EPYC).", "Together these used 47 vCPU-minutes."]}}